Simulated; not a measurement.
{"formula": "Mo0.857W0.143Se2", "space_group": "R3m", "property": "random alloy", "of": {"alloy": "Mo1-xWxSe2", "x": 0.143}, "method": {"name": "r²SCAN+rVV10 on a special quasirandom cell of 105 atoms, at 0 K and without the entropy of mixing; the gap is HSE06's without spin–orbit coupling, self-consistent on one k-point, plus what a dense mesh adds in the end members, and with degenerate band edges averaged", "program": "The DFT code, and icet 4.0 for the arrangement", "known_error": "In our tests on 150 semiconductors to which it gave 1 to 4 eV, HSE06 missed the measured gap by 0.3 eV on average, and was up to about 1 eV too narrow in ionic ones; in 15 alloys, mostly of tetrahedral semiconductors, its bowing was 0.2 eV off on average."}, "notes": ["A point with no name holds a band edge of an end member, and in the alloy may lie on a valley's slope.", "In our tests two codes' mixing energies differed by up to 1.3 meV per atom, which here would be 0.03 eV in the interaction parameter.", "The distances are means over each shared site's 6 nearest atoms.", "The formation energy is relative to bcc Mo, bcc W and trigonal Se.", "Coordinates of k are in the reciprocal axes of the conventional cell."], "values": {"band_gap_eV": 1.42, "band_gap_with_spin_orbit_eV": 1.38, "gap_type": "indirect", "valence_top_at": "zone-boundary point k = (0, 0, 1.5)", "conduction_bottom_at": "near k = (0.19, 0.19, 0)", "least_direct_gap_eV": 1.9, "gaps_to_the_conduction_edge_at_other_points_eV": {"near k = (0.33, 0.33, 0.25)": 1.52}, "bowing_at_this_x_eV": 0.03, "bowing_with_spin_orbit_eV": -0.02, "end_members_gaps_in_this_structure_eV": {"MoSe2": 1.41, "WSe2": 1.54}, "mixing_energy_meV_per_atom": -0.6, "interaction_parameter_eV_per_shared_site": -0.016, "formation_energy_eV_per_atom": -0.734, "density_g_per_cm3": 7.14, "volume_Å3_per_atom": 20.66, "volume_above_vegards_law_percent": 0.0, "mean_nearest_neighbour_distances_Å": {"Mo–Se": 2.53, "W–Se": 2.53}}, "structure": {"cell": {"a": 3.308, "c": 19.62}, "sites": [[{"Mo": 0.857, "W": 0.143}, "3a", 0, 0, 0], ["Se", "3a", 0, 0, 0.2489], ["Se", "3a", 0, 0, 0.4178]], "relaxed_in": "r²SCAN+rVV10", "starting_structure": "one between the relaxed MoSe2 and WSe2, both begun in the structure of MoSe2, which is a calculated one from the Open Quantum Materials Database"}, "ground_state": {"method": "r²SCAN+rVV10", "program": "dft", "energy_above_hull_meV_per_atom": 0}, "notes_on_the_results": {"notes": ["The gap with spin–orbit coupling is HSE06's, less the 0.04 eV that the coupling takes from r²SCAN+rVV10's gap in this cell.", "The structure is the supercell's average, in MoSe2's symmetry, and the atoms lie up to 0.01 Å from its sites. A learned potential took the relaxation's first steps, and DFT finished it."]}, "run_times": {"this_property": ["r²SCAN+rVV10 single point, 2 runs (3 atoms, 196 k-points, spin-polarised): 5 s each on 4 vCPUs (AMD EPYC).", "r²SCAN+rVV10 relaxation, 3 runs (3 atoms): from 3 s (196 k-points, 2 steps) to 7 s (722 k-points, 4 steps) on 4 vCPUs (AMD EPYC), summing to 15 s.", "r²SCAN+rVV10 single point with band energies, 3 runs (3 atoms, 196 k-points): from 3 s (bands at 19 k-points) to 5 s (bands at 112 k-points) on 4 vCPUs (AMD EPYC), summing to 11 s.", "The learned potential PET-MAD, first guess at the structure, which DFT may not use (3 atoms): 10 s on 4 vCPUs (AMD EPYC).", "r²SCAN+rVV10 relaxation, 2 runs (3 atoms): 10 s (196 k-points, 7 steps) and 13 s (722 k-points, 4 steps) on 4 vCPUs (AMD EPYC).", "r²SCAN+rVV10 relaxation (105 atoms, 2×2×2 k-mesh, 6 steps): 3.6 min on 16 vCPUs (AMD EPYC).", "r²SCAN+rVV10 single point with band energies, 5 runs (3 atoms): from 6 s (196 k-points, bands at 26 k-points) to 9 s (196 k-points, bands at 112 k-points) on 4 vCPUs (AMD EPYC), summing to 33 s.", "r²SCAN+rVV10 single point with band energies (105 atoms, 1 k-point, bands at 10 k-points): 1.9 min on 16 vCPUs (AMD EPYC).", "The learned potential PET-MAD, relaxations of the shaken end members, with the choice of their supercell (105 atoms): 68 s on 4 vCPUs (AMD EPYC).", "HSE06 single point with band energies, 4 runs (3 atoms, bands at 3 k-points): from 12 s (35 k-points) to 16 s (256 k-points) on 16 vCPUs (AMD EPYC), summing to 57 s.", "icet and the learned potential PET-MAD, search for a special quasirandom structure, and its relaxation to start DFT from (105 atoms): 59 s on 4 vCPUs (AMD EPYC).", "r²SCAN+rVV10 single point, 2 runs (3 atoms, 280 k-points): 9 to 10 s each on 4 vCPUs (AMD EPYC).", "r²SCAN+rVV10+SOC single point with band energies, 2 runs (3 atoms, 35 k-points, bands at 3 k-points): 9 to 11 s each on 4 vCPUs (AMD EPYC).", "r²SCAN+rVV10+SOC single point with band energies (105 atoms, 1 k-point, bands at 2 k-points): 3.9 min on 16 vCPUs (AMD EPYC).", "HSE06 single point with unfolded bands (105 atoms, 1 k-point, bands at 3 k-points): 58 min on 32 vCPUs (AMD EPYC).", "Together these used 34 vCPU-hours.", "Its runs, timed or not, include those on its pure end members."]}}